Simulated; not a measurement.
{"material": "amorphous Hf₆₇Si₂₆Zr₇ oxide", "family": "amorphous high-κ oxides", "design": {"base": "Hf", "second": "Zr", "second_percent": 7, "third": "Si", "third_percent": 26, "fourth": null, "fourth_percent": 0, "nitrogen": 0}, "nominal_atomic_percent": {"Hf": 22.33, "O": 66.67, "Si": 8.67, "Zr": 2.33}, "method": "The learned potential PET-MAD-S 1.6 cooled 6 melts of about 100 atoms (starting temperature 4200 to 4400 K) at 92 to 98 K/ps, with its pressure corrected to DFT's, to 45% of their starting temperature, and then to 300 K in a few ps. r²SCAN+rVV10 then relaxed each glass's atoms and volume at 0 K. Springs kept the hot anions from pairing. So fast a quench leaves more disorder than a real glass has, and the composition may really crystallise or unmix. VASP then calculated the cells in r²SCAN+rVV10 at one k-point, without spin. A learned potential proposes how the ions follow a strain or a field, and directions in which it slides are pinned. That can leave one cell's modulus a fifth too high. The moduli are Voigt's averages, an upper bound. Neighbours are counted within 1.32 times the cation's usual distance to its three nearest anions, and their means are over the cations. The mean bond length averages each kind of bond's median. The formation energy is from the elements' crystals and molecules, with no correction. The electrons' responses are plain r²SCAN's. The spectrum is of independent electrons on a finer mesh, with the empty bands raised by HSE06's shift. Tauc's line is fitted where α is 30,000 to 200,000 per cm, and no gap is given where it ends well below the cells' lowest transitions. The index is at 633 nm, from ε∞ in a finite field, with that spectrum's dispersion.", "check_against_measurements": {"summary": "Against measurements on dense films and bulk glasses of oxides and oxynitrides, this method's mean error, and its root-mean-square error in a change, were: density 1% low and 5% (45 cases); Young's modulus 18% low and 21% (29 cases); index 1% high and 3% (34 cases); dielectric constant κ 3% low and 37% (76 cases); Tauc gap 13% low and 23% (31 cases, and 1 with no value). Over amorphous materials of all sorts, they were 1% high and 2% for 50 bond lengths, and 1% high and 13% for 53 coordination numbers. No formation energy or thermal conductivity was compared.", "properties": {"density": {"bar": "met", "least_change_taken_as_resolved": "12%"}, "Young's modulus": {"bar": "missed, with an error in a change of 21% (23% among films), against a bar of 11% and 64% for predicting no change", "least_change_taken_as_resolved": "26%"}, "refractive index": {"bar": "missed, with an error in a change of 4.1% among films, against a bar of 3.5% and 19% for predicting no change", "least_change_taken_as_resolved": "7%"}, "dielectric constant κ": {"bar": "missed, with an error in a change of 37% (45% among films), against a bar of 15% and 90% for predicting no change", "least_change_taken_as_resolved": "57%"}, "Tauc gap": {"bar": "missed, with an error in a change of 23%, against a bar of 9% and 39% for predicting no change", "least_change_taken_as_resolved": "26%"}, "mean bond length": {"bar": "missed, with an error in a change of 2.7% among films, against a bar of 2% and 22% for predicting no change", "least_change_taken_as_resolved": "4%"}, "mean coordination number": {"bar": "missed, with an error in a change of 13% (15% among films), against a bar of 10% and 69% for predicting no change", "least_change_taken_as_resolved": "17%"}}}, "density_g_per_cm3": {"mean": 7.196, "standard_error": 0.061, "cells": 6}, "youngs_modulus_gpa": {"mean": 115.523, "standard_error": 7.739, "cells": 6}, "refractive_index": {"mean": 1.935, "standard_error": 0.014, "cells": 4}, "static_dielectric_constant": {"mean": 14.175, "standard_error": 0.474, "cells": 4}, "tauc_gap_ev": {"mean": 5.775, "standard_error": 0.098, "cells": 4}, "mean_coordination": {"mean": 5.725, "standard_error": 0.035, "cells": 6}, "mean_bond_length_angstrom": {"mean": 2.019, "standard_error": 0.003, "cells": 6}, "formation_energy_ev_per_atom": {"mean": -3.491, "standard_error": 0.005, "cells": 6}, "neighbours": {"Hf": {"O": {"number": 6.306, "median_distance_angstrom": 2.105}}, "O": {"Hf": {"number": 2.112, "median_distance_angstrom": 2.105}, "Si": {"number": 0.53, "median_distance_angstrom": 1.632}, "Zr": {"number": 0.22, "median_distance_angstrom": 2.124}}, "Si": {"O": {"number": 4.077, "median_distance_angstrom": 1.632}}, "Zr": {"O": {"number": 6.286, "median_distance_angstrom": 2.124}}}, "spectrum": {"note": "Near and below the gap it includes the defect states that so fast a quench leaves.", "photon_energy_ev": [4.8, 5.3, 5.8, 6.3, 6.8, 7.3, 7.8, 8.3, 8.8], "epsilon_2": [0.0, 0.005, 0.051, 0.367, 1.301, 2.554, 3.597, 4.187, 4.275]}, "notes_on_the_results": {"remarks": ["HSE06's highest filled and lowest empty levels at Γ, which may be a defect's, lie 5.59, 5.25, 5.53, 5.78 eV apart in the cells. It puts the six levels on each side of the gap 1.14 eV further apart, on average, than r²SCAN does.", "Tauc's line is fitted to the cells' mean r²SCAN spectrum of independent electrons, raised by that much, where α is 30,000 to 200,000 cm⁻¹. α first reaches 10,000 cm⁻¹ at 5.95 eV and 100,000 cm⁻¹ at 6.55 eV.", "The cells' own indices are 1.933, 1.970, 1.934, 1.903, and those cells' mean density is 7.194 g/cm³."]}, "run_times": ["melt and quench on the learned potential PET-MAD-S 1.6, 6 runs (99 to 102 atoms): 4,105 to 4,655 s each on 4 vCPUs (Intel Xeon).", "r²SCAN+rVV10 relaxation in VASP, 6 runs (99 to 102 atoms): 333 to 1,323 s each on 16 vCPUs (AMD EPYC, Intel Xeon).", "r²SCAN response to a field in VASP, 4 runs (99 to 102 atoms): 865 to 2,069 s each on 16 vCPUs (AMD EPYC, Intel Xeon).", "r²SCAN+rVV10 force constants in VASP, 4 runs (99 to 102 atoms): 482 to 762 s each on 16 vCPUs (AMD EPYC, Intel Xeon).", "r²SCAN+rVV10 elastic constants in VASP, 6 runs (99 to 102 atoms): 737 to 1,438 s each on 16 vCPUs (AMD EPYC, Intel Xeon).", "HSE06 levels in VASP, 4 runs (99 to 102 atoms): 147 to 287 s each on 16 vCPUs (AMD EPYC, Intel Xeon).", "r²SCAN optical spectrum in VASP, 4 runs (99 to 102 atoms): 454 to 1,005 s each on 16 vCPUs (AMD EPYC, Intel Xeon).", "r²SCAN response to a field in VASP (again, by damped steps, as the Born charges had missed their sum rule) (99 atoms): 2,110 s on 16 vCPUs (Intel Xeon)."]}